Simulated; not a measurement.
{"formula": "ZnSb", "space_group": "Pbca", "property": "sound speeds, the Debye temperature, and rough estimates of the thermal conductivity", "method": {"name": "Christoffel's equation for sound, starting from the crystal as relaxed in r²SCAN", "program": "VASP 6.6.1", "run_in": "r²SCAN", "by_quantity": ["Debye temperature, longitudinal speed of sound, transverse speed of sound: r²SCAN, from the elastic constants"], "in_general": "The elastic constants, from strained cells in the ground state's own method, give the speeds and the Debye temperature. Cahill's model gives the conductivity of a glass, and Slack's formula a rough one for the crystal, with no scattering calculated and the anharmonicity guessed from Poisson's ratio. In our test on 51 measured crystals, with r²SCAN's elastic constants, Slack's was typically off by a factor of 2.6, either way. The ground state's own program gives the stresses. Our own scripts fit the elastic constants to them, and apply the published formulas."}, "values": {"longitudinal_sound_speed_of_a_polycrystal_in_km/s": 4.03, "shear_sound_speed_of_a_polycrystal_in_km/s": 2.35, "Debye_mean_of_the_sound_speeds_in_km/s": 2.6, "highest_sound_speed_in_any_direction_in_km/s": 4.26, "lowest_sound_speed_in_any_direction_in_km/s": 1.9, "acoustic_impedance_of_a_polycrystal_in_MRayl": 25.6, "Debye_temperature_from_the_elastic_constants_in_K": 266, "least_lattice_thermal_conductivity_at_300_K_by_Cahill's_model_in_W/(m_K)": 0.55, "lattice_thermal_conductivity_at_300_K_by_Slack's_formula_in_W/(m_K)": 4.0}, "structure": {"cell": {"a": 6.22, "b": 7.74, "c": 8.14}, "sites": [["Zn", "8c", 0.0364, 0.1044, 0.1265], ["Sb", "8c", 0.1413, 0.5831, 0.891]], "relaxed_in": "r²SCAN", "starting_structure": "a measured one from the Crystallography Open Database"}, "notes_on_the_results": {"notes": ["Sound, from the elastic constants by VASP's r²SCAN: in a polycrystal 4.03 km/s lengthwise and 2.35 in shear, from a bulk modulus of 56.4 GPa, a shear modulus of 35.1 GPa and a density of 6.34 g/cm³. Its acoustic impedance is 25.6 MRayl.", "The three waves' speeds in km/s are 3.95, 2.73 and 2.44 along a; 4.20, 2.44 and 1.90 along b; 4.05, 2.73 and 1.90 along c. Over all directions they range from 1.90 to 4.26.", "Debye temperature: 266 K, from a mean speed of 2.60 km/s, which is over the single crystal's directions and weights the slowest waves most.", "Cahill's model gives 0.55 W/(m K) at 300 K for the conductivity that its lattice would have as a glass, which is roughly the least that it could have.", "Slack's formula gives 4 W/(m K) at 300 K, for 16 atoms in the primitive cell and a Grüneisen parameter of 1.46, which is only guessed from Poisson's ratio, 0.24. No scattering of phonons was calculated."]}, "run_times": {"this_calculation": ["The learned potential PET-OMat, finite-difference Hessian to precondition DFT's relaxation, 6 runs (16 atoms): 11 to 13 s each on 4 vCPUs (Intel Xeon), summing to 72 s.", "VASP, r²SCAN relaxation in a fixed cell for the elastic constants, 6 runs (16 atoms, 560 k-points): from 55 min (3 steps) to 2.7 h (7 steps) on 32 vCPUs, summing to 11 h.", "Together these used 349 vCPU-hours."]}}